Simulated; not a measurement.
{"formula": "LuAl3", "space_group": "Pm-3m", "property": "electric field gradients and quadrupole couplings", "method": {"name": "r²SCAN", "program": "dft", "known_error": "In our tests on 74 crystals, 83 quadrupole couplings of various elements lay typically 10% from the measured ones, and within 25% four times in five, though small ones can be far off."}, "notes": ["The gradients are for atoms at rest. Vzz is the tensor's principal value of largest size. A coupling is the size of eQVzz/h, for the isotope's tabulated quadrupole moment Q (Stone, IAEA, INDC(NDS)-0833, 2021).", "Spin–orbit coupling is left out, which can move the gradients at and beside Lu. In our tests it moved some heavy elements' by next to nothing, and Bi's in Bi₂Se₃ by over half."], "caution": "The crystal's structure or ground state is in some doubt; see the notes after the results.", "structure": {"cell": {"a": 4.159}, "sites": [["Lu", "1a", 0, 0, 0], ["Al", "3c", 0, 0.5, 0.5]], "relaxed_in": "r²SCAN", "starting_structure": "a calculated one from the Materials Project"}, "values": {"sites": {"Lu": {"Vzz_1e21_V_per_m2": 0.0}, "Al": {"Vzz_1e21_V_per_m2": 2.13, "asymmetry": 0.0, "Vzz_axis": "along ⟨100⟩", "isotope": "27Al", "quadrupole_coupling_size_MHz": 7.54, "highest_NQR_line_MHz": 2.26}}}, "ground_state": {"method": "r²SCAN", "program": "dft", "energy_above_hull_meV_per_atom": 0, "magnetic_order": "none"}, "notes_on_the_results": {"notes": ["Among the atoms of Al, Vzz lies along 3 different directions.", "By Löwdin's projections, Al's p orbital along the axis of Vzz holds 0.61 electrons, and the two across it 0.74 each on average. These counts move charge from anions to cations, so they compare only between sites with like neighbours, and to about 0.03 electron. In our tests an imbalance of under 0.2 electron followed the gradient poorly.", "The remaining notes are on the crystal's structure and ground state.", "Learned potentials relaxed some other structures of this formula and put them higher, and DFT didn't calculate them, so one may still be lower."]}, "run_times": {"this_property": ["r²SCAN single point with electric field gradients, 2 runs (4 atoms): 22 s (5,488 k-points) and 44 s (13,718 k-points) on 4 vCPUs (Intel Xeon).", "r²SCAN single point (4 atoms, 2,916 k-points): 14 s on 4 vCPUs (Intel Xeon).", "Together these used 5.3 vCPU-minutes."]}}